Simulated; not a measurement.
{"formula": "Ti6Si2P", "space_group": "P-62m", "property": "relaxed structure and formation energy", "method": {"name": "r²SCAN", "program": "dft", "known_error": "On alloys and other crystals with few anions or none in our tests, it missed measured formation enthalpies by 0.05 eV per atom and volumes by 1.5% on average. Its competing phases and elements may have used any of our builds. Put on one zero, their energies agreed within 0.13 meV per atom in nine of ten, but about one magnetic run in fifty ended in another state."}, "notes": ["A learned potential took the relaxation's first steps, and DFT finished it. No distortion of lower symmetry was looked for, except any that an order of spins or orbitals brings, so the crystal may be unstable against one.", "The hull is built from a list of measured and predicted phases of these elements, in the same method. Most of those were relaxed by a learned potential and then loosely by DFT, which in a few left the potential's cell as it was.", "In our tests the cohesive energies of 22 transition metals missed by 0.4 eV per atom on average, and a compound carries its elements' errors in proportion.", "The states at the Fermi level are averaged over about 0.1 eV.", "A label such as Ti1 counts that element's sites, in the structure's order.", "Our list of phases has no other structure of this formula, so none was compared."], "values": {"formation_energy_eV_per_atom": -0.897, "energy_above_hull_meV_per_atom": 0, "cohesive_energy_eV_per_atom": 5.43, "band_gap_eV": 0.0, "states_at_fermi_level_per_eV_per_atom": 0.34, "unenhanced_sommerfeld_coefficient_mJ_per_K2_per_mol_of_atoms": 0.8, "density_g_per_cm3": 4.52, "volume_Å3_per_atom": 15.29, "magnetic_order": "none", "dimensions_of_bonding": 3, "is_polar": false, "nearest_neighbours_Å": {"Ti–P": 2.44, "Ti–Si": 2.57}, "neighbours": {"Ti1": "2 P at 2.44 Å, 2 Si at 2.57 Å and 10 Ti (8 at 2.91 to 2.98 and 2 at 3.46 Å)", "Ti2": "4 Si at 2.70 Å, 1 P at 2.72 Å and 8 Ti (2 at 2.91, 4 at 2.94 and 2 at 3.46 Å)", "Si": "9 Ti (3 at 2.57 and 6 at 2.70 Å)", "P": "9 Ti (6 at 2.44 and 3 at 2.72 Å) [PTi₉ tricapped trigonal prism]"}, "shortest_distances_of_other_pairs_Å": {"Si–Si": 3.46}, "lowest_mixture_of_other_formulas": [{"formula": "Ti5Si3", "space_group": "P6_3/mcm", "share_of_atoms": 0.593, "formation_energy_eV_per_atom": -0.802, "structure_is_from": "the Materials Project"}, {"formula": "Ti3P", "space_group": "P4_2/n", "share_of_atoms": 0.296, "formation_energy_eV_per_atom": -0.927, "structure_is_from": "the Materials Project"}, {"formula": "Ti2P", "space_group": "Pnma", "share_of_atoms": 0.111, "formation_energy_eV_per_atom": -1.165, "structure_is_from": "OQMD"}], "energy_above_that_mixture_meV_per_atom": -17}, "structure": {"cell": {"a": 6.777, "c": 3.46}, "sites": [["Ti", "3f", 0.2542, 0, 0], ["Ti", "3g", 0.5987, 0, 0.5], ["Si", "2c", "1/3", "2/3", 0], ["P", "1b", 0, 0, 0.5]], "relaxed_in": "r²SCAN", "before_relaxation": {"source": "a calculated one, made by putting other elements into a structure from the Materials Project or the Crystallography Open Database and relaxing it with the learned potential PET-OMat", "space_group": "P-62m", "cell": {"a": 6.824, "c": 3.433}, "sites": [["Ti", "3f", 0.2555, 0, 0], ["Ti", "3g", 0.602, 0, 0.5], ["Si", "2c", "1/3", "2/3", 0], ["P", "1b", 0, 0, 0.5]]}}, "notes_on_the_results": {"notes": ["The formation energy is relative to ω-Ti (lower in r²SCAN than its usual form), diamond Si and black P (measured enthalpies usually start from red P or else from white P, which lies higher).", "The relaxed crystal is itself among the listed phases, one from OQMD.", "No lower state came from starting with parallel spins."]}, "run_times": {"relaxation_and_ground_state": ["The learned potential PET-MAD, first guess at the structure, which DFT may not use (9 atoms): 15 s on 4 vCPUs (AMD EPYC).", "r²SCAN single point, 5 runs (9 atoms): from 8 s (270 k-points, light settings) to 19 s (270 k-points, spin-polarised, light settings) on 4 vCPUs (AMD EPYC), summing to 70 s.", "r²SCAN relaxation (9 atoms, 396 k-points, 7 steps): 23 s on 4 vCPUs (AMD EPYC).", "r²SCAN single point with band energies (9 atoms, 396 k-points, bands at 158 k-points): 7 s on 16 vCPUs (AMD EPYC).", "Together these used 9.1 vCPU-minutes."]}}